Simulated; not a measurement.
{"formula": "La2ScPt4Zn3", "space_group": "P-4m2", "property": "Bader charges", "method": {"name": "r²SCAN, with Bader's analysis of the density", "program": "our DFT code", "known_error": "In our tests on over 100 crystals, our DFT code's and VASP's mean charges of an element differed by 0.01 e in the median, and by about 0.3 e at most, in perchlorates, where our DFT code's match a calculation with all the electrons."}, "notes": ["Sites are numbered by element in the order of the structure's list, and are given only where an element's atoms differ by 0.05 e or more.", "A Bader charge is not an oxidation state: in a salt it's usually smaller, and in an alloy it also counts how the atoms share the space.", "Our own script averages the atoms' charges, and gives any maximum of the density on a bond between two like atoms of a non-metal or metalloid to those atoms.", "Electrons between the atoms, as in an electride, count as an atom's unless the density has a maximum there.", "The values leave out spin–orbit coupling."], "values": {"mean_charges_e": {"La": 1.63, "Sc": 1.58, "Pt": -1.33, "Zn": 0.16}, "charges_of_unlike_sites_e": {"Pt1": -0.88, "Pt2": -0.89, "Pt3": -1.78, "Zn1": 0.03, "Zn2": 0.22}, "mean_basin_volumes_Å3": {"La": 21.5, "Sc": 11.3, "Pt": 25.4, "Zn": 14.3}}, "structure": {"cell": {"a": 4.189, "c": 11.337}, "sites": [["La", "2g", 0, 0.5, 0.2686], ["Sc", "1a", 0, 0, 0], ["Pt", "1c", 0.5, 0.5, 0.5], ["Pt", "1d", 0, 0, 0.5], ["Pt", "2g", 0, 0.5, 0.851], ["Zn", "1b", 0.5, 0.5, 0], ["Zn", "2g", 0, 0.5, 0.6258]], "relaxed_in": "r²SCAN", "starting_structure": "a calculated one from the Alexandria database"}, "ground_state": {"method": "r²SCAN", "program": "our DFT code", "energy_above_hull_meV_per_atom": 71, "magnetic_order": "none"}, "run_times": {"this_property": ["Our DFT code, r²SCAN single point with Bader charges (10 atoms, 432 k-points): 40 s on 4 vCPUs (Intel Xeon)."]}}